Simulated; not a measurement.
{"formula": "Tl4CeS4", "space_group": "C2/m", "property": "electric field gradients and quadrupole couplings", "method": {"name": "r²SCAN+rVV10", "program": "dft", "known_error": "In our tests on 74 crystals, 83 quadrupole couplings of various elements lay typically 10% from the measured ones, and within 25% four times in five, though small ones can be far off."}, "notes": ["The gradients are for atoms at rest. Vzz is the tensor's principal value of largest size. A coupling is the size of eQVzz/h, for the isotope's tabulated quadrupole moment Q (Stone, IAEA, INDC(NDS)-0833, 2021). A site's number counts its element's sites in the structure's order.", "Spin–orbit coupling is left out, which can move the gradients at and beside Tl and Ce. In our tests it moved some heavy elements' by next to nothing, and Bi's in Bi₂Se₃ by over half.", "We haven't compared a gradient at Tl1 and Tl2 with measurement, so the known error doesn't cover it.", "The remaining notes are on the crystal's structure and ground state.", "r²SCAN leaves the 4f electron of trivalent Ce at the Fermi level, which can make an insulator a metal. A partly filled 4f shell has several states in r²SCAN, and a calculation can end in one that is up to 0.1 eV per atom above the lowest.", "Without spin–orbit coupling, a narrow gap in r²SCAN+rVV10 of a compound of Sb, Te, Hg or Tl can be too wide as well as too narrow.", "With spin–orbit coupling a gap in r²SCAN+rVV10 is usually too narrow, so it needn't be nearer the real one than the gap without."], "caution": "Some of these results are doubtful; see the notes after them.", "values": {"sites": {"Tl1": {"Vzz_1e21_V_per_m2": -11.4, "asymmetry": 0.3}, "Tl2": {"Vzz_1e21_V_per_m2": -10.8, "asymmetry": 0.82}, "Ce": {"Vzz_1e21_V_per_m2": null}, "S1": {"Vzz_1e21_V_per_m2": -3.81, "asymmetry": 0.16, "Vzz_axis": "towards a neighbouring Ce", "isotope": "33S", "quadrupole_coupling_size_MHz": 6.4, "highest_NQR_line_MHz": 3.22}, "S2": {"Vzz_1e21_V_per_m2": 3.44, "asymmetry": 0.33, "Vzz_axis": "towards a neighbouring Tl", "isotope": "33S", "quadrupole_coupling_size_MHz": 5.78, "highest_NQR_line_MHz": 2.94}}}, "structure": {"cell": {"a": 13.709, "b": 4.127, "c": 10.337, "beta": 121.16}, "sites": [["Tl", "4i", 0.1892, 0, 0.763], ["Tl", "4i", 0.4165, 0, 0.5996], ["Ce", "2a", 0, 0, 0], ["S", "4i", 0.1712, 0, 0.2917], ["S", "4i", 0.3948, 0, 0.058]], "relaxed_in": "r²SCAN+rVV10", "starting_structure": "a calculated one from the Alexandria database"}, "ground_state": {"method": "r²SCAN+rVV10", "program": "dft", "energy_above_hull_meV_per_atom": 0, "magnetic_order": "none"}, "notes_on_the_results": {"notes": ["In 10²¹ V/m², Vzz comes out as +8.0 (asymmetry 0.08) at Ce. That isn't given as a value, since the f shell may be partly filled, and this calculation can't be relied on for which of its orbitals are filled.", "By Löwdin's projections, S1's p orbital along the axis of Vzz holds 1.55 electrons, and the two across it 1.51 each on average; S2's p orbital along the axis of Vzz holds 1.49 electrons, and the two across it 1.54 each on average. These counts move charge from anions to cations, so they compare only between sites with like neighbours, and to about 0.03 electron. In our tests an imbalance of under 0.2 electron followed the gradient poorly.", "Where the asymmetry is near 1, Vzz's sign and axis say little.", "The remaining notes are on the crystal's structure and ground state.", "Its Ce comes out tetravalent, with no moment, which is doubtful in a compound without N, O, F or Cl: in our tests Ce was trivalent in all 30 such compounds that had a gap and a measured structure, though most of their formulas ask for that. So the real crystal, if it exists, may have moments on Ce, and then a narrower gap or none, whatever the method's usual error."]}, "run_times": {"this_property": ["r²SCAN+rVV10 single point with electric field gradients (9 atoms, 144 k-points): 82 s on 4 vCPUs (Intel Xeon).", "r²SCAN+rVV10 single point (9 atoms, 144 k-points): 71 s on 4 vCPUs (Intel Xeon).", "Together these used 10 vCPU-minutes."]}}